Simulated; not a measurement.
{"formula": "GeS", "space_group": "Imm2", "property": "electronic permittivity and Born charges", "method": {"name": "HSE06 perturbation theory, with the ions held, on the structure from r²SCAN+rVV10", "program": "dft", "known_error": "In our tests of HSE06 on 19 crystals without moments, the electronic permittivity was typically 2% from the measured one, and at worst 35% too low."}, "notes": ["The indices and the reflectance, at normal incidence, hold well below the gap and above the vibrations, and the polarisability is by Clausius and Mossotti's relation. A single permittivity is a mean over directions, and the single index and the reflectance follow from the mean electronic permittivity. The principal indices are listed lowest first, and the birefringence is their spread.", "Tensors have x along a and y in the plane of a and b, and a Born tensor is that of the atom at its site's listed position, with a row for each direction of the field.", "The structure's stability wasn't tested in HSE06."], "caution": "Some of these results are doubtful; see the notes after them.", "structure": {"cell": {"a": 3.564, "b": 12.023, "c": 4.46}, "sites": [["Ge", "4d", 0, 0.1433, 0], ["S", "4d", 0, 0.3379, 0.136]], "relaxed_in": "r²SCAN+rVV10", "starting_structure": "a calculated one from the Alexandria database"}, "values": {"electronic_permittivity": 7.71, "refractive_index": 2.78, "principal_refractive_indices": [2.519, 2.886, 2.906], "birefringence": 0.387, "reflectance_below_the_gap": 0.221, "electronic_polarisability_Å3_per_formula_unit": 7.88, "electronic_permittivity_tensor": [[8.45, 0, 0], [0, 6.35, 0], [0, 0, 8.33]], "born_charges_e": [{"site": "Ge", "mean": 2.31, "tensor": [[2.83, 0, 0], [0, 1.6, -0.55], [0, 0.72, 2.51]]}, {"site": "S", "mean": -2.31, "tensor": [[-2.83, 0, 0], [0, -1.6, -0.73], [0, -1.31, -2.51]]}]}, "measured": ["Measured on GeS (Pnma): electronic permittivity 14.8 (along c).", "Measured on GeS (Pnma): refractive index 3.5 (single crystal, 298 K, zero-frequency limit, electronic part only).", "Measured on GeS (Pnma): refractive index 3.48 (at 589 nm)."], "ground_state": {"method": "r²SCAN+rVV10", "program": "dft", "energy_above_hull_meV_per_atom": 80, "magnetic_order": "none"}, "notes_on_the_results": {"notes": ["Those differ slightly, which adds to the error of any difference between the runs, and can by itself fail a check.", "The field's first k-mesh was too coarse, so HSE06's response is from a finer one.", "Light that passes straight through the layers has indices of 2.886 and 2.906, which differ by 0.020.", "Where the gap without exact exchange is narrow or closed, as it is here, HSE06's electronic permittivity can be far off.", "The remaining notes are on the crystal's structure and ground state.", "In a separate calculation of its elastic constants at 0 K, a strain lowered the structure's energy, so it came out mechanically unstable. These values are for it undistorted.", "Another structure of this formula, a measured one (COD 2107064) in space group Pnma, lies 60 meV per atom below the crystal.", "In r²SCAN+rVV10, a gap as narrow as this crystal's is often half the real one, or less."]}, "run_times": {"this_property": ["HSE06 single point (4 atoms, 80 k-points): 4 s on 16 vCPUs (AMD EPYC).", "HSE06 DFPT permittivity and Born charges with their ground state (4 atoms, 80 k-points): 13 min on 16 vCPUs (Intel Xeon).", "r²SCAN DFPT permittivity and Born charges with their ground state (4 atoms, 80 k-points): 88 s on 4 vCPUs (Intel Xeon).", "r²SCAN DFPT permittivity and Born charges with their ground state (4 atoms, 240 k-points, further k-points of its own for the field's response): 60 s on 4 vCPUs (Intel Xeon).", "HSE06 DFPT permittivity and Born charges with their ground state (4 atoms, 384 k-points, further k-points of its own for the field's response): 51 s on 32 vCPUs (AMD EPYC).", "Together these used 4.0 vCPU-hours."]}}